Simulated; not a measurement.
{"formula": "BaSc2As2", "space_group": "I4/mmm", "property": "Bader charges", "method": {"name": "r²SCAN+rVV10, with Bader's analysis of the density", "program": "our DFT code", "known_error": "In our tests on over 100 crystals, our DFT code's and VASP's mean charges of an element differed by 0.01 e in the median, and by about 0.3 e at most, in perchlorates, where our DFT code's match a calculation with all the electrons."}, "notes": ["A Bader charge is not an oxidation state: in a salt it's usually smaller, and in an alloy it also counts how the atoms share the space.", "Our own script averages the atoms' charges, and gives any maximum of the density on a bond between two like atoms of a non-metal or metalloid to those atoms.", "Electrons between the atoms, as in an electride, count as an atom's unless the density has a maximum there.", "The remaining notes are on the crystal's structure and ground state.", "r²SCAN+rVV10 can give a metal moments that are too large, or that the real one lacks, and can choose the wrong order."], "structure": {"cell": {"a": 4.41, "c": 13.724}, "sites": [["Ba", "2a", 0, 0, 0], ["Sc", "4d", 0, 0.5, 0.25], ["As", "4e", 0, 0, 0.3659]], "relaxed_in": "r²SCAN+rVV10", "starting_structure": "a calculated one from the Alexandria database"}, "values": {"mean_charges_e": {"Ba": 1.31, "Sc": 1.38, "As": -2.03}, "mean_basin_volumes_Å3": {"Ba": 29.7, "Sc": 13.4, "As": 38.4}}, "ground_state": {"method": "r²SCAN+rVV10", "program": "our DFT code", "energy_above_hull_meV_per_atom": 70, "magnetic_order": "antiferromagnetic"}, "run_times": {"this_property": ["Our DFT code, r²SCAN+rVV10 single point with Bader charges (10 atoms, 392 k-points, spin-polarised): 31 s on 16 vCPUs (AMD EPYC)."]}}